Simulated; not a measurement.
{"formula": "KCd2RhF8", "space_group": "P2/m", "property": "spin–orbit splittings at the band edges", "method": {"name": "r²SCAN with spin–orbit coupling", "program": "dft", "known_error": "In our tests on 11 semiconductors with no atom heavier than tellurium, r²SCAN's split-off energies were typically 5% under the measured ones (in Carrier and Wei, arXiv:cond-mat/0403409), while its gaps are usually too narrow, and its spin splittings have had only one test against measurement (Sakano et al., arXiv:1205.3005)."}, "notes": ["The bands, and so the gap, were made self-consistent with spin–orbit coupling, with no atom moved.", "The crystal has an inversion, which with time reversal keeps every level twofold, so no band's spins are split.", "Coordinates of k are in the reciprocal axes of the conventional cell.", "The remaining notes are on the crystal's structure and ground state.", "In our tests on compounds of Rh, Ir, Pd, Pt or Au with oxygen or a halogen, the gap in r²SCAN was typically 30 to 50% narrower than HSE06's, which may itself be too wide."], "structure": {"cell": {"a": 4.817, "b": 7.139, "c": 5.131, "beta": 89.57}, "sites": [["K", "1a", 0, 0, 0], ["Cd", "2l", 0.5, 0.2529, 0.5], ["Rh", "1b", 0, 0.5, 0], ["F", "2m", 0.4296, 0, 0.7373], ["F", "2n", 0.3289, 0.5, 0.7556], ["F", "4o", 0.1446, 0.3035, 0.2357]], "relaxed_in": "r²SCAN", "starting_structure": "a calculated one from the Alexandria database"}, "values": {"r²SCAN_gap_without_the_coupling_eV": 2.03, "r²SCAN_gap_with_the_coupling_eV": 1.98, "valence_top_at": "zone-boundary point k = (0, 0.5, 0.5)", "conduction_bottom_at": "zone-boundary point k = (0.5, 0, 0.5)", "valence_split_off_energy_eV": 0.23, "valence_spin_splitting_meV": 0, "valence_spin_splitting_coefficient_α_eV_Å": 0, "conduction_spin_splitting_meV": 0, "conduction_spin_splitting_coefficient_α_eV_Å": 0}, "ground_state": {"method": "r²SCAN", "program": "dft", "energy_above_hull_meV_per_atom": 68, "magnetic_order": "none"}, "notes_on_the_results": {"notes": ["Without the coupling, the valence edge at the zone-boundary point k = (0, 0.5, 0.5) has three levels within 172 meV. With it, the second pair of levels there lies 212 meV lower than the first, and the third 330 meV lower. That fits one threefold level which the crystal field has split, with a split-off energy of 230 meV, though the levels' orbitals weren't examined. The coupling has the reverse of its sign in p orbitals, so papers often give this energy a minus sign.", "Without the coupling, the conduction edge isn't a threefold level that lies clear of the other bands, so it gets no split-off energy."]}, "run_times": {"this_property": ["r²SCAN+SOC single point with band energies (12 atoms, 60 k-points, with a search for the band edges over many further k-points): 13 s on 16 vCPUs (Intel Xeon)."]}}